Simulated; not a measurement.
{"formula": "La4Cu3O4S4", "space_group": "I-42m", "property": "Bader charges", "method": {"name": "r²SCAN, with Bader's analysis of the density", "program": "our DFT code", "known_error": "In our tests on over 100 crystals, our DFT code's and VASP's mean charges of an element differed by 0.01 e in the median, and by about 0.3 e at most, in perchlorates, where our DFT code's match a calculation with all the electrons."}, "notes": ["A Bader charge is not an oxidation state: in a salt it's usually smaller, and in an alloy it also counts how the atoms share the space.", "Our own script averages the atoms' charges, and gives any maximum of the density on a bond between two like atoms of a non-metal or metalloid to those atoms.", "Electrons between the atoms, as in an electride, count as an atom's unless the density has a maximum there.", "The remaining notes are on the crystal's structure and ground state.", "r²SCAN binds monovalent Cu in oxides too weakly against divalent Cu and the metal, by about 0.1 eV for each Cu atom in our test against measurement. So it makes Cu₂O unstable against CuO and Cu, though the real one is stable."], "values": {"mean_charges_e": {"La": 2.05, "Cu": 0.49, "O": -1.33, "S": -1.08}, "mean_basin_volumes_Å3": {"La": 19.1, "Cu": 12.7, "O": 12.9, "S": 25.1}}, "structure": {"cell": {"a": 5.663, "c": 16.633}, "sites": [["La", "8i", 0.2491, 0.2491, 0.1745], ["Cu", "2a", 0, 0, 0], ["Cu", "4c", 0, 0.5, 0], ["O", "4d", 0, 0.5, 0.25], ["O", "4e", 0, 0, 0.2511], ["S", "8i", 0.2459, 0.2459, 0.9241]], "relaxed_in": "r²SCAN", "starting_structure": "a calculated one, made by putting other elements into a structure from the Materials Project or the Crystallography Open Database and relaxing it with the learned potential PET-OMat"}, "ground_state": {"method": "r²SCAN", "program": "our DFT code", "energy_above_hull_meV_per_atom": 11, "magnetic_order": "none"}, "run_times": {"this_property": ["Our DFT code, r²SCAN single point with Bader charges (15 atoms, 392 k-points): 58 s on 4 vCPUs (AMD EPYC)."]}}